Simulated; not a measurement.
{"formula": "Ta3W3B4", "space_group": "Amm2", "property": "orbital make-up of the electronic states", "method": {"name": "r²SCAN, with Löwdin's projections of the states", "program": "our DFT code", "known_error": "In our tests on 61 crystals, our DFT code and VASP agreed within 0.05 eV on a centre and 1 point on a share nine times in ten, but another choice of orbitals often changes a share by 10 to 60% of itself, and typically moves a centre by 0.1 eV, or by 0.3 for an early metal's d and 0.7 for a metal's p."}, "notes": ["Our DFT code projects the states on free atoms' orbitals, made orthogonal by Löwdin's method, and our own script averages over energy, so counts and shares are approximate.", "A shell's centre is the mean energy of the middle 80% of its filled states, over all its element's atoms, and its marks are the means around their 10% and 90% points. Its count includes its share of the bonds, so a formally empty shell has one too.", "Energies are from the Fermi level, and states are counted down to −17 eV. A shell may have gaps between its marks, so its centre is a mean and needn't be a level. Weight in a distant band can pull a mark far out, and the centre too.", "Densities of states are of both spins, and are converged to about 5%, except beside narrow peaks and in dips. Those at the Fermi level are averaged over about 0.1 eV, so beside a steep edge they take in its tail.", "The rest of the states lies in shells that aren't named, such as most elements' outer s, or in no orbital, as between the atoms. Most metals' empty p shells aren't projected on, so their neighbours' counts and shares take in part of that weight.", "These states are calculated without spin–orbit coupling, which would split Ta 5d and W 5d."], "caution": "The crystal's structure or ground state is in some doubt; see the notes after the results.", "values": {"filled_shells": {"Ta 5d": {"electrons_per_atom": 3.9, "centre_eV": -3.82, "lower_mark_eV": -7.8, "upper_mark_eV": -1.4}, "W 5d": {"electrons_per_atom": 4.9, "centre_eV": -3.61, "lower_mark_eV": -6.9, "upper_mark_eV": -1.3}, "B 2p": {"electrons_per_atom": 2.6, "centre_eV": -4.69, "lower_mark_eV": -8.2, "upper_mark_eV": -2.2}}, "states_at_the_fermi_level_per_eV_per_atom": 0.31, "mean_states_per_eV_per_atom_in_ranges_from_the_fermi_level": {"−1.5 to 0 eV": 0.23, "−0.3 to 0 eV": 0.28, "0 to 0.3 eV": 0.34, "0 to 1.5 eV": 0.41}, "shares_at_the_fermi_level_percent": {"W 5d": 46, "Ta 5d": 37, "B 2p": 12, "the rest": 5}, "states_at_the_fermi_level_per_eV_per_atom_of_its_element": {"Ta 5d": 0.39, "W 5d": 0.49, "B 2p": 0.094}}, "structure": {"cell": {"a": 3.252, "b": 8.61, "c": 8.554}, "sites": [["Ta", "2a", 0, 0, 0], ["Ta", "4d", 0, 0.1767, 0.3259], ["W", "2a", 0, 0, 0.6502], ["W", "4e", 0.5, 0.2488, 0.5761], ["B", "2b", 0.5, 0, 0.2125], ["B", "2b", 0.5, 0, 0.4403], ["B", "4e", 0.5, 0.111, 0.8235]], "relaxed_in": "r²SCAN", "starting_structure": "a calculated one from the Alexandria database"}, "ground_state": {"method": "r²SCAN", "program": "our DFT code", "energy_above_hull_meV_per_atom": 5, "magnetic_order": "none"}, "notes_on_the_results": {"notes": ["Within 1.5 eV of the Fermi level the density of states, per eV and atom and averaged over about 0.1 eV, is highest (0.54) at the upper end of that range. Within 1.5 eV of the Fermi level it is lowest (0.19) at −0.55 eV.", "The remaining notes are on the crystal's structure and ground state.", "Learned potentials relaxed some other structures of this formula and put them higher, and DFT didn't calculate them, so one may still be lower."]}, "run_times": {"this_property": ["Our DFT code, r²SCAN single point with density of states (10 atoms, 396 k-points, 2,420-point k-mesh for the density of states): 35 s on 16 vCPUs (AMD EPYC)."]}}